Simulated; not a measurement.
{"formula": "Li3Mn2O5", "space_group": "P-1", "property": "band gap", "method": {"name": "HSE06, without phonons or spin–orbit coupling", "program": "dft", "known_error": "In our tests on 44 magnetic insulators of 3d metals, HSE06 missed the measured gap, mostly an edge of absorption, by 0.7 eV on average, and was usually too wide."}, "notes": ["Whether the gap is direct is judged in the zone of the magnetic cell, which is twice as large as the crystal's primitive cell and folds its bands.", "Excitations within a partly filled d shell can absorb light far below this gap.", "The remaining notes are on the crystal's structure and ground state.", "r²SCAN+U can choose the wrong magnetic order, or give one to a crystal that really has none."], "structure": {"cell": {"a": 5.184, "b": 5.858, "c": 6.398, "alpha": 104.52, "beta": 95.29, "gamma": 110.15}, "sites": [["Li", "1a", 0, 0, 0], ["Li", "1c", 0, 0.5, 0], ["Li", "2i", 0.214, 0.3952, 0.4016], ["Li", "2i", 0.3883, 0.7941, 0.8104], ["Mn", "2i", 0.1985, 0.8951, 0.3988], ["Mn", "2i", 0.4008, 0.2998, 0.8017], ["O", "2i", 0.1182, 0.4179, 0.7047], ["O", "2i", 0.1222, 0.9598, 0.7003], ["O", "2i", 0.3251, 0.8373, 0.1261], ["O", "2i", 0.3267, 0.36, 0.092], ["O", "2i", 0.4792, 0.2438, 0.5123]], "relaxed_in": "r²SCAN+U (U = 1.7 eV on Mn)", "starting_structure": "a calculated one from the Alexandria database"}, "values": {"band_gap_eV": 2.74, "gap_type": "indirect", "least_direct_gap_eV": 2.85, "sizes_of_the_largest_moments_within_atomic_spheres_μB": {"Mn": 3.28}}, "ground_state": {"method": "r²SCAN+U", "program": "dft", "energy_above_hull_meV_per_atom": 30, "band_gap_eV": 1.46, "magnetic_order": "antiferromagnetic"}, "run_times": {"this_property": ["HSE06 single point with band energies (40 atoms, 24 k-points, bands at 4 k-points, spin-polarised): 2.7 min on 16 vCPUs (Intel Xeon)."]}}